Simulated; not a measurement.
{"formula": "C12H6Li2O4", "space_group": "P2_1/c", "property": "band gap under pressure", "method": {"name": "r²SCAN+rVV10, from cells of slightly less and more volume with the shape and atoms relaxed, at 0 K", "program": "dft", "known_error": "In our tests of r²SCAN on nine mostly stiff crystals without moments, the gap's dE/d ln V was on average 1.0 eV from the measured one and its dE/dP 7 meV per GPa, though a soft crystal's error per GPa can be many times that."}, "notes": ["The remaining notes are on the crystal's structure and ground state.", "The gap in r²SCAN+rVV10 is typically 20 to 30% too narrow, by our tests."], "caution": "Some of these results are doubtful; see the notes after them.", "structure": {"cell": {"a": 10.192, "b": 5.347, "c": 8.355, "beta": 100.76}, "sites": [["Li", "4e", 0.014, 0.1144, 0.147], ["H", "4e", 0.2732, 0.1774, 0.208], ["H", "4e", 0.2979, 0.6449, 0.4416], ["H", "4e", 0.497, 0.0545, 0.1673], ["C", "4e", 0.1401, 0.611, 0.1127], ["C", "4e", 0.2713, 0.5258, 0.0759], ["C", "4e", 0.3281, 0.2032, 0.6391], ["C", "4e", 0.3415, 0.6792, 0.9892], ["C", "4e", 0.4533, 0.2288, 0.1177], ["C", "4e", 0.4711, 0.6146, 0.9668], ["O", "4e", 0.0776, 0.0351, 0.6913], ["O", "4e", 0.1005, 0.6716, 0.5683]], "relaxed_in": "r²SCAN+rVV10", "starting_structure": "a measured one from the Crystallography Open Database"}, "values": {"gap_slope_with_pressure_meV_per_GPa": -62.8, "gap_slope_with_log_volume_eV": 1.25, "least_direct_gap_slope_with_log_volume_eV": 0.73, "hydrostatic_bulk_modulus_GPa": 20.0}, "ground_state": {"method": "r²SCAN+rVV10", "program": "dft", "energy_above_hull_meV_per_atom": 140, "band_gap_eV": 2.64, "magnetic_order": "none"}, "notes_on_the_results": {"notes": ["With 2% less and more volume (steps of 0.02 in ln V), and the shape and atoms relaxed, the pressure changes by +0.43 and −0.37 GPa, which is a bulk modulus of 20.0 GPa. Each 1% of volume changes a by 0.17%, b by −0.09% and c by 0.73%, and the angles too.", "The r²SCAN+rVV10 gap changes by −27 meV when squeezed and by +23 meV when stretched, so dE/d ln V is 1.25 eV and dE/dP is −62.8 meV per GPa.", "The least direct gap changes by −16 meV when squeezed and by +13 meV when stretched, so its dE/d ln V is 0.73 eV and its dE/dP is −36.5 meV per GPa.", "A slope of under 1 eV in the volume is within the method's error, so even its sign is unsure.", "The remaining notes are on the crystal's structure and ground state.", "Its volume ends 5% smaller than in the measured structure from which it began."]}, "run_times": {"this_property": ["r²SCAN+rVV10 relaxation in a fixed cell, 9 runs (48 atoms, 96 k-points): from 22 s (4 steps) to 46 s (7 steps) on 16 vCPUs (AMD EPYC), summing to 4.6 min.", "r²SCAN+rVV10 single point with band energies, 3 runs (48 atoms, 24 k-points, bands at 35 k-points): 9 to 10 s each on 16 vCPUs (AMD EPYC), summing to 29 s.", "Together these used 82 vCPU-minutes."]}}